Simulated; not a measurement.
{"formula": "Li4Dy3ScS8", "space_group": "R-3m", "property": "refractive index and optical absorption", "method": {"name": "r²SCAN by independent particles, moved to HSE06's gap, without excitons, local fields, phonons or spin–orbit coupling", "program": "our DFT code", "known_error": "We have no test with 4f electrons held in the core, and in our tests on 54 other crystals with direct gaps over 1.2 eV, it missed the refractive index measured below the gap by 3% on average."}, "notes": ["The 4f electrons of Dy are held in the core, so every transition from or to them is missing, and the real crystal can absorb light below these onsets.", "The onsets share the error of HSE06's gap. In our tests on six semiconductors with 4f electrons in the core, HSE06's gap was narrower than the measured one, mostly an edge of absorption, by 0.35 eV on average and by up to 0.6.", "The remaining notes are on the crystal's structure and ground state.", "Dy is calculated as trivalent, with its 4f electrons held in the core, so their moment and levels are left out. Its PAW file is pslibrary's, regenerated with an added f projector that was set by agreement with VASP.", "The gap in r²SCAN is usually too narrow, but the 4f levels that are left out, above all Pr's and Tb's, can really lie inside a wide gap, and make the real one narrower still."], "values": {"refractive_index_at_long_wavelengths": 2.36, "electronic_permittivity": 5.59, "refractive_index_at_589_nm": 2.5, "refractive_index_at_589_nm_by_polarisation": {"across c": 2.54, "along c": 2.4}, "birefringence_at_long_wavelengths": 0.109, "birefringence_at_589_nm": 0.139, "abbe_number": null, "onset_of_direct_absorption_at_1_per_μm_eV": 3.61, "onset_above_band_gap_eV": 0.92, "onset_of_direct_absorption_at_10_per_μm_eV": 3.82, "direct_absorption_at_589_nm_per_μm": 0, "efficiency_of_an_ideal_solar_cell_0.5_μm_thick_by_direct_absorption_percent": 1.4}, "structure": {"cell": {"a": 7.705, "c": 18.445}, "sites": [["Li", "3a", 0, 0, 0], ["Li", "9e", 0.5, 0, 0], ["Dy", "9d", 0.5, 0, 0.5], ["Sc", "3b", 0, 0, 0.5], ["S", "6c", 0, 0, 0.2506], ["S", "18h", 0.1611, 0.8389, 0.5818]], "relaxed_in": "r²SCAN", "starting_structure": "a calculated one from the Alexandria database"}, "ground_state": {"method": "r²SCAN", "program": "our DFT code", "energy_above_hull_meV_per_atom": 9, "magnetic_order_without_4f_moments": "none"}, "notes_on_the_results": {"notes": ["Every transition is moved up by 0.57 eV, which makes the least direct gap 2.70 eV, as in HSE06. That is also its band gap, to within 0.02 eV. The calculated cell is nearly 4 copies of a smaller one, whose bands it folds together, so the least direct gap here may be an indirect gap of that smaller cell.", "The transition across r²SCAN's least direct gap, at Γ in this cell's folded zone, is forbidden or nearly so: its Kane energy 2|p|²/m is under 0.01 eV. The first transition at that point whose mean Kane energy is 1 eV or more lies 1.05 eV higher.", "Direct absorption that is under 1 per μm, but can still matter in a thick piece, begins at the least direct gap of 2.70 eV.", "Some polarisation reaches 1 per μm at 3.54 eV, and at 3.75 eV all of them do, a spread of 0.21 eV. By axis, it is first reached at 3.54 eV across c and 3.75 eV along c.", "Up to 10 eV, the mean ε₂, smoothed by 0.1 eV, has peaks of 8.2 at 4.3 eV and 8.3 at 7.3 eV.", "The mean index rises by 0.1126 from 656 to 486 nm, for an Abbe number of 13.3, which doesn't count, since the crystal absorbs at or near those wavelengths.", "Sunlight (AM1.5G) offers 4.1 mA/cm² above the band gap of 2.69 eV, of which a film 500 nm thick on a mirror, with no reflection at its front, absorbs 0.6. With only the radiative loss of a perfect absorber with that gap, a film's efficiency would be 1.4%."]}, "run_times": {"this_property": ["Our DFT code, HSE06 single point with band energies (16 atoms, 3×3×3 k-mesh, bands at 3 k-points): 73 s on 16 vCPUs (Intel Xeon).", "Our DFT code, r²SCAN single point with independent-particle optics (16 atoms, 4×4×4 k-mesh, 134 bands, k·p interpolation between the k-points): 1.7 min on 4 vCPUs (Intel Xeon).", "Our DFT code, r²SCAN single point with independent-particle optics (16 atoms, 4×4×4 k-mesh, 1 k-point for the optics, 46 empty bands): 22 s on 4 vCPUs (Intel Xeon).", "Together these used 28 vCPU-minutes."]}}